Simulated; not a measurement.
{"formula": "BaS", "space_group": "Fm-3m", "property": "the electronic and static permittivities, Born charges and optical vibrations at Γ", "method": {"name": "the dielectric response, starting from the crystal as relaxed in LDA", "program": "our DFT code", "run_in": "LDA", "as_run": ["Our DFT code calculated the response to a field and the vibrations at Γ by perturbation theory in LDA, for the relaxed crystal."], "by_quantity": ["birefringence: LDA, of the electrons alone, at long wavelengths; in size", "refractive index: LDA, of the electrons alone, at long wavelengths"], "in_general": "Perturbation theory gives the electronic permittivity and, except in most magnets, the Born charges. Where it can't take the ground state's functional, another stands in. Harmonic vibrations give the ions' part. Against measurements, r²SCAN's electronic permittivity was typically 5% off (HSE06's 2%), at worst 31% high or 66% low, and the top frequency 3%. Across 120 crystals, r²SCAN's static permittivity was typically 4% off below 20, and 21% above. Our DFT code gives the electrons' response and force constants. A repeat uses VASP. Our own scripts take slopes where runs give only forces or Berry phases, impose symmetry and sum rules, find the modes, and apply Gonze and Lee's formulas."}, "notes": ["Our DFT code calculated the response to a field and the vibrations at Γ by perturbation theory in LDA, for the relaxed crystal."], "values": {"electronic_permittivity": 5.13, "static_permittivity": 14.5, "refractive_index": 2.265, "birefringence": 0, "lowest_optical_vibration_at_Γ_in_cm⁻¹": 151, "highest_vibration_at_Γ_without_the_longitudinal_shift_in_cm⁻¹": 151, "highest_vibration_at_Γ_with_the_longitudinal_shift_in_cm⁻¹": 253}, "structure": {"cell": {"a": 6.273}, "sites": [["Ba", "4a", 0, 0, 0], ["S", "4b", 0.5, 0.5, 0.5]], "relaxed_in": "LDA", "starting_structure": "a measured one from the Crystallography Open Database"}, "notes_on_the_results": {"notes": ["Electronic permittivity ε∞, with the ions held: 5.13. Well below the gap and above the vibrations, the mean gives a refractive index of 2.265.", "Born charges in e, as means over directions: Ba +2.63, S −2.63.", "Static permittivity, with the ions free and the cell held: 14.5. The ions' part comes from the vibration at 151 cm⁻¹, whose kinetic energy is 81% S and 19% Ba.", "Optical vibrations at Γ, without the longitudinal shift, in cm⁻¹: 151* (×3). Those marked * are infrared-active. With the field that a long polar wave brings, the highest frequency in any direction is 253 cm⁻¹."]}, "run_times": {"this_calculation": ["Our DFT code, LDA DFPT Γ-point phonons, permittivity and Born charges with their ground state (2 atoms, 6×6×6 k-mesh, 6×6×6 k-mesh for the field's response in a reduced basis): 7 s on 4 vCPUs (Intel Xeon)."]}}